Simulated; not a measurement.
{"formula": "ScCuAuGa", "space_group": "F-43m", "property": "orbital make-up of the electronic states", "method": {"name": "r²SCAN, with Löwdin's projections of the states", "program": "our DFT code", "known_error": "In our tests on 61 crystals, our DFT code and VASP agreed within 0.05 eV on a centre and 1 point on a share nine times in ten, but another choice of orbitals often changes a share by 10 to 60% of itself, and typically moves a centre by 0.1 eV, or by 0.3 for an early metal's d and 0.7 for a metal's p."}, "notes": ["Our DFT code projects the states on free atoms' orbitals, made orthogonal by Löwdin's method, and our own script averages over energy, so counts and shares are approximate.", "A shell's centre is the mean energy of the middle 80% of its filled states, over all its element's atoms, and its marks are the means around their 10% and 90% points. Its count includes its share of the bonds, so a formally empty shell has one too.", "Energies are from the Fermi level, and states are counted down to −12 eV, or −17 for Sc 3d, Ga 4s and Ga 4p. A shell may have gaps between its marks, so its centre is a mean and needn't be a level. Weight in a distant band can pull a mark far out, and the centre too.", "Densities of states are of both spins, and are converged to about 5%, except beside narrow peaks and in dips. Those at the Fermi level are averaged over about 0.1 eV, so beside a steep edge they take in its tail.", "The rest of the states lies in shells that aren't named, such as most elements' outer s, or in no orbital, as between the atoms. Most metals' empty p shells aren't projected on, so their neighbours' counts and shares take in part of that weight.", "The d shell of Sc is wide enough to take in part of the neighbours' states, so its weight in the filled states and at the Fermi level can be too high.", "These states are calculated without spin–orbit coupling, which would split Au 5d."], "structure": {"cell": {"a": 6.367}, "sites": [["Sc", "4a", 0, 0, 0], ["Cu", "4c", 0.25, 0.25, 0.25], ["Au", "4d", 0.75, 0.75, 0.75], ["Ga", "4b", 0.5, 0.5, 0.5]], "relaxed_in": "r²SCAN", "starting_structure": "a calculated one from the Open Quantum Materials Database"}, "values": {"filled_shells": {"Sc 3d": {"electrons_per_atom": 2.0, "centre_eV": -2.52, "lower_mark_eV": -6.3, "upper_mark_eV": -0.3}, "Cu 3d": {"electrons_per_atom": 9.7, "centre_eV": -3.14, "lower_mark_eV": -3.8, "upper_mark_eV": -2.4}, "Au 5d": {"electrons_per_atom": 9.5, "centre_eV": -5.51, "lower_mark_eV": -6.3, "upper_mark_eV": -3.9}, "Ga 4s": {"electrons_per_atom": 1.3, "centre_eV": -6.97, "lower_mark_eV": -9.1, "upper_mark_eV": -2.0}, "Ga 4p": {"electrons_per_atom": 2.8, "centre_eV": -3.32, "lower_mark_eV": -6.5, "upper_mark_eV": -0.6}}, "states_at_the_fermi_level_per_eV_per_atom": 0.34, "mean_states_per_eV_per_atom_in_ranges_from_the_fermi_level": {"−1.5 to 0 eV": 0.43, "−0.3 to 0 eV": 0.43, "0 to 0.3 eV": 0.28, "0 to 1.5 eV": 0.29}, "shares_at_the_fermi_level_percent": {"Sc 3d": 49, "Ga 4p": 22, "Cu 3d": 7, "Au 5d": 6, "Ga 4s": 2, "the rest": 14}, "states_at_the_fermi_level_per_eV_per_atom_of_its_element": {"Sc 3d": 0.66, "Cu 3d": 0.099, "Au 5d": 0.08, "Ga 4s": 0.026, "Ga 4p": 0.3}}, "ground_state": {"method": "r²SCAN", "program": "our DFT code", "energy_above_hull_meV_per_atom": 103, "magnetic_order": "none"}, "notes_on_the_results": {"notes": ["Within 1.5 eV of the Fermi level the density of states, per eV and atom and averaged over about 0.1 eV, is highest (0.47) at −0.30 eV. Within 1.5 eV of the Fermi level it is lowest (0.19) at +0.55 eV."]}, "run_times": {"this_property": ["Our DFT code, r²SCAN single point with density of states (4 atoms, 10×10×10 k-mesh, 18×18×18 k-mesh for the density of states): 24 s on 4 vCPUs (AMD EPYC)."]}}